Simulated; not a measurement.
{"formula": "NaAg2PtCl8", "space_group": "P2/m", "property": "plasma frequency and Fermi velocity", "method": {"name": "r²SCAN+rVV10", "program": "The DFT code and BoltzTraP2 26.3.1", "known_error": "In our tests on 28 metals, its plasma frequencies missed the measured ones by 13% in the median and were mostly too high, most of all in the magnets Fe and FeSn, at 1.7 and 2.6 times the measured."}, "notes": ["BoltzTraP2 interpolated the bands from 298 irreducible k-points. The sums over the Fermi surface are at 300 K, without spin–orbit coupling. The plasma frequency is Drude's, unscreened. All electrons are taken to have one mean free path λ, which isn't calculated. Correlations that make electrons heavier are left out.", "These are the figures of the magnetic order that is given, and can change much with that order.", "The remaining notes are on the crystal's structure and ground state.", "Without a U, r²SCAN+rVV10 can turn an insulating oxide or halide with moments into a metal.", "r²SCAN+rVV10 can give a metal moments that are too large, or that the real one lacks, and can choose the wrong order."], "caution": "Some of these results are doubtful; see the notes after them.", "structure": {"cell": {"a": 6.058, "b": 7.619, "c": 6.583, "beta": 113.65}, "sites": [["Na", "1a", 0, 0, 0], ["Ag", "2k", 0, 0.2274, 0.5], ["Pt", "1b", 0, 0.5, 0], ["Cl", "2m", 0.2738, 0, 0.7517], ["Cl", "2n", 0.2123, 0.5, 0.7729], ["Cl", "4o", 0.2584, 0.2867, 0.2267]], "relaxed_in": "r²SCAN+rVV10", "starting_structure": "a calculated one from the Alexandria database"}, "values": {"plasma_frequency_eV": 0.54, "rms_fermi_velocity_1e5_m_per_s": 1.35, "resistivity_times_mean_free_path_1e-16_ohm_m2": 252, "lowest_plasma_frequency_eV": 0.17, "highest_plasma_frequency_eV": 0.8, "resistivity_times_mean_free_path_along_best_axis_1e-16_ohm_m2": 130, "resistivity_times_mean_free_path_along_worst_axis_1e-16_ohm_m2": null}, "ground_state": {"method": "r²SCAN+rVV10", "program": "dft", "energy_above_hull_meV_per_atom": 29, "magnetic_order": "antiferromagnetic"}, "notes_on_the_results": {"notes": ["The plasma frequency is 0.80 eV along b, 0.45 at 8° from [101] and 0.17 at 13° from [10−1], with a root mean square of 0.54. On their own k-mesh, these sums have 0.14 states per eV and atom at the Fermi level.", "The resistivity times λ is 130 × 10⁻¹⁶ Ω m² along b, 277 at 8° from [101] and 1600 at 13° from [10−1], with a harmonic mean of 252. A product of over 999 isn't given as a value, since it is only rough, and the k-mesh's noise can make it far too low.", "A plasma frequency under 0.2 eV may be mostly the k-mesh's noise.", "The remaining notes are on the crystal's structure and ground state.", "The ground state's Fermi level lies about 0.2 eV below a gap of about 1.1 eV, with 2 holes between them for every 24 atoms."]}, "run_times": {"this_property": ["r²SCAN+rVV10 single point with band energies, 5 runs (24 atoms, 192 k-points, spin-polarised): from 84 s (bands at 44 k-points) to 4.4 min (bands at 320 k-points) on 16 vCPUs (Intel Xeon), summing to 15 min.", "BoltzTraP2, band interpolation and Boltzmann transport, 3 runs (24 atoms): from 3 s (10 bands, 44 irreducible k-points) to 5 s (12 bands, 298 irreducible k-points) on 4 vCPUs (AMD EPYC), summing to 12 s.", "Together these used 4.1 vCPU-hours."]}}